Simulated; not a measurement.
{"formula": "InAl3As4", "space_group": "P-43m", "property": "a dopant's or impurity's charge states, levels and formation energy", "of": {"defect": "W on In's site"}, "series": ["Guests on In's site in InAl3As4 (P-43m)", "W on In's site in different crystals"], "results": {"r²SCAN": {"method": {"name": "r²SCAN supercell at one k-point, searched from several starting structures in PBEsol, corrected for its size, and set against HSE06's band edges, with the energies of the states that are stable or nearly so from a larger supercell of 96 atoms", "program": "VASP 6.6.1 for the supercells and the alignment of the band edges, and our DFT code for the host's permittivities, gap in HSE06 and competing phases, with our own scripts for the search, the relaxations and the size correction", "known_error": "As it's run here, against 33 measured levels of 4d and 5d metals on a site (21 in Si or Ge), this method was 0.18 eV off on average, or 14% of the gap (35% at worst), and mostly too high, where guessing mid-gap is 26% off. Any that it didn't find in the gap (5) count as at its edge. That passed our mark. The tests of the method as it's run here weren't blind: the calculation, and our rules for which values count, were refined after results on those cases had been seen, though nothing was fitted to them. Formation energies were checked only for 8 interstitial 3d metals in Si, and were 0.43 eV (16%) from measured ones on average, and mostly too low.", "formation_energies": "They are VASP's, all lowered by 0.08 eV, which is our DFT code's difference from it on single points at a charge of +1, each with its own elements. That is because VASP's PAW files here are lighter."}, "values": {"host_band_gap_in_HSE06_eV": 2.15, "stable_charges": [1, 0, -1], "transition_levels": [{"charges": "+1/0", "above_valence_band_eV": 1.38, "below_conduction_band_eV": 0.77}, {"charges": "0/-1", "above_valence_band_eV": 1.91, "below_conduction_band_eV": 0.25}], "formation_energy_with_fermi_level_at_valence_band_top_eV": {"+3": 2.19, "+2": 1.82, "+1": 1.74, "0": 3.12, "-1": 5.03, "-2": 7.34, "-3": 9.97}, "formation_energy_with_fermi_level_in_mid_gap_eV": 2.82, "growth_for_these_energies": {"favours_the_defect": "most", "chemical_potentials_from_elements_at_0_K_eV": {"W": 0.0, "In": -0.62}, "in_equilibrium_with": ["the phases into which the crystal would decompose, in its place", "elemental W", "solid W₂As₃ from the Materials Project", "solid InAs from the Materials Project"]}, "unpaired_electrons": {"+1": 2, "0": null, "-1": null}, "capture_of_a_carrier": {"charge_before": 0, "captures": "hole", "zero_phonon_line_eV": 1.38, "relaxation_energy_eV": 0.18, "mean_phonon_energy_meV": 29, "huang_rhys_factor": 6.2, "classical_barrier_to_nonradiative_capture_eV": 2.02, "emission_peak_if_radiative_eV": 1.2, "emission_width_at_300_K_eV": 0.24}}, "bader_charges": {"method": "Bader's partition of r²SCAN's density in our DFT code, on VASP's structures and spins, in units of e. They are usually much smaller than formal charges.", "by_the_cell's_charge": {"+1": {"guest": 1.01, "atom_that_it_replaces": 0.83, "nearest_neighbours": [{"element": "As", "count": 4, "mean_charge": -1.64, "in_the_perfect_crystal": -1.78}]}, "0": {"guest": 0.89, "atom_that_it_replaces": 0.83, "nearest_neighbours": [{"element": "As", "count": 4, "mean_charge": -1.75, "in_the_perfect_crystal": -1.78}]}, "−1": {"guest": 0.74, "atom_that_it_replaces": 0.83, "nearest_neighbours": [{"element": "As", "count": 4, "mean_charge": -1.85, "in_the_perfect_crystal": -1.78}]}}}, "second_code": {"method": "Our DFT code repeated the stable states in r²SCAN as single points on VASP's structures and spins, with its own PAW files and its own energies of the elements. It then searched each for a lower electronic state, with the spin free and the atoms held. The structures, the band edges, any change in a larger supercell and any hydrogen-like estimate are taken from the first calculation, so those aren't checked.", "levels_above_valence_band": {"(+1/0)": {"VASP_eV": 1.38, "dft_eV": 1.38, "difference_as_percent_of_the_gap": 0.0}, "(0/−1)": {"VASP_eV": 1.91, "dft_eV": 1.91, "difference_as_percent_of_the_gap": 0.3}}, "formation_energy_from_the_elements_in_mid_gap": {"VASP_eV": 3.51, "dft_eV": 3.44, "difference_as_percent": -2.2}, "search_by_charge": {"+1": "It found no state more than 0.05 eV lower.", "0": "It found no state more than 0.05 eV lower.", "−1": "It found no state more than 0.05 eV lower."}}}, "HSE06": {"method": {"name": "HSE06 supercell at one k-point, with the atoms relaxed from where r²SCAN left them after a search in PBEsol, and corrected for its size, with r²SCAN's changes of energy in a larger supercell of 96 atoms", "program": "Our DFT code, after the semilocal runs in VASP 6.6.1, with our own scripts for the search, the relaxations and the size correction", "known_error": "As it's run here, against 33 measured levels of 4d and 5d metals on a site (21 in Si or Ge), this method was 0.12 eV off on average, or 10% of the gap (32% at worst), and mostly too high, where guessing mid-gap is 26% off. Any that it didn't find in the gap (6) count as at its edge. That passed our mark. The tests of the method as it's run here weren't blind: the calculation, and our rules for which values count, were refined after results on those cases had been seen, though nothing was fitted to them."}, "values": {"host_band_gap_eV": 2.15, "stable_charges": [1, 0, -1], "transition_levels": [{"charges": "+1/0", "above_valence_band_eV": 1.25, "below_conduction_band_eV": 0.91}, {"charges": "0/-1", "above_valence_band_eV": 1.8, "below_conduction_band_eV": 0.35}], "capture_of_a_carrier": {"charge_before": 0, "captures": "hole", "zero_phonon_line_eV": 1.25, "relaxation_energy_eV": 0.18, "mean_phonon_energy_meV": 31, "huang_rhys_factor": 5.8, "classical_barrier_to_nonradiative_capture_eV": 1.55, "emission_peak_if_radiative_eV": 1.06, "emission_width_at_300_K_eV": 0.24}}}, "DD-RSH-CAM": {"method": {"name": "DD-RSH-CAM supercell at one k-point, with the atoms relaxed from where r²SCAN left them after a search in PBEsol, and corrected for its size, with r²SCAN's changes of energy in a larger supercell of 96 atoms", "program": "Our DFT code, after the semilocal runs in VASP 6.6.1, with our own scripts for the search, the relaxations and the size correction", "known_error": "As it's run here, against 31 measured levels of 4d and 5d metals on a site (21 in Si or Ge), this method was 0.17 eV off on average, or 13% of the gap (32% at worst), and mostly too high, where guessing mid-gap is 25% off. Any that it didn't find in the gap (6) count as at its edge. That passed our mark. It gave no value for 2 more. The tests of the method as it's run here weren't blind: the calculation, and our rules for which values count, were refined after results on those cases had been seen, though nothing was fitted to them."}, "values": {"host_band_gap_eV": 2.26, "stable_charges": [1, 0, -1], "transition_levels": [{"charges": "+1/0", "above_valence_band_eV": 1.27, "below_conduction_band_eV": 0.98}, {"charges": "0/-1", "above_valence_band_eV": 1.85, "below_conduction_band_eV": 0.41}], "capture_of_a_carrier": {"charge_before": 0, "captures": "hole", "zero_phonon_line_eV": 1.27, "relaxation_energy_eV": 0.19, "mean_phonon_energy_meV": 31, "huang_rhys_factor": 6.1, "classical_barrier_to_nonradiative_capture_eV": 1.55, "emission_peak_if_radiative_eV": 1.08, "emission_width_at_300_K_eV": 0.25}}}}, "agreement": "The functionals r²SCAN, HSE06 and DD-RSH-CAM agree that this defect can turn positive (a donor level) or negative (an acceptor level), and that it is stable at a charge of +1, 0 and −1. A level counts here however deep it is, and needn't dope the crystal. Of the levels that can be compared, (+1/0) differs most: r²SCAN, HSE06 and DD-RSH-CAM put it 64%, 58% and 56% of the way up their gaps, and differ by 8% of the gap. These results aren't independent: the hybrids start from r²SCAN's structures and spins, or from each other's, and try no other charge, and r²SCAN takes HSE06's band edges.", "formation_energy_from_the_elements_in_mid_gap": {"about": "The guest comes from its element at 0 K, and any atom that it replaces returns to its own, so no compound limits their chemical potentials. The Fermi level is in the middle of HSE06's gap, and each method has its own lowest charge there. The elements have r²SCAN's structures and magnetic orders in each method, but for weak moments and moves worth under 0.05 eV, and any change that r²SCAN found in a larger supercell is added in each. Unless it's noted otherwise, the r²SCAN and rev-vdW-DF2 values are VASP's, shifted by our DFT code's difference from it on single points in r²SCAN. The HSE06 value comes from the same code and supercells as its levels, with no dispersion forces. The rev-vdW-DF2 value comes from single points in VASP on r²SCAN's structures and spins, at each charge within 0.5 eV of the lowest in r²SCAN. HSE06's and rev-vdW-DF2's formation energies haven't been checked against measurements. HSE06's value rests on elemental W, and a hybrid is poorly suited to a metal with partly filled d bands.", "r²SCAN": {"program": "VASP, shifted towards our DFT code", "charge": 1, "energy_eV": 3.44}, "HSE06": {"program": "our DFT code", "charge": 1, "energy_eV": 3.53, "by_charge_with_fermi_level_at_valence_band_top_eV": {"+1": 2.46, "0": 3.7, "−1": 5.51}}, "rev-vdW-DF2": {"program": "VASP, shifted towards our DFT code", "charge": 1, "energy_eV": 3.47}, "agreement": {"on_the_sign": "they agree", "spread_eV": 0.09, "spread_as_percent_of_the_mean_size": 3}}, "explaining_quantities": {"about": "These are for the first supercell, and the charges that came out stable, except those whose energy is only an estimate. Each functional relaxes from the last one's structure, and stops once it's predicted to gain under 8 meV more (16 in r²SCAN, after its first step), so distances may be a few hundredths of an Å off its own minimum, or still the last one's. One k-point can split bonds that should be equal, by as much as 6% for a soft centre in a narrow gap, and so a splitting of that size doesn't show a real distortion. A guest's move off its site may be false too. Orbitals are Kohn–Sham ones at the supercell's one k-point, which misses the band edges, and count from that functional's own valence-band top with no correction for the cell's charge, so they aren't transition levels. The nearest atoms needn't all be bonded.", "host_band_edges_on_r²SCAN's_structure_with_the_mean_potentials_aligned": {"r²SCAN": {"valence_band_top_eV": 0.0, "conduction_band_bottom_eV": 1.87}, "HSE06": {"valence_band_top_eV": -0.21, "conduction_band_bottom_eV": 1.94}}, "host_static_permittivity_in_r²SCAN_principal_values": [11.2, 11.2, 11.2], "r²SCAN": {"moments_and_shares": "within VASP's atomic spheres", "nearest_atoms_of_the_replaced_atom_Å": {"As": [2.61, 2.61, 2.61, 2.61]}, "by_charge": {"+1": {"nearest_atoms_Å": {"As": [2.48, 2.48, 2.49, 2.49]}, "guest_off_its_site_Å": 0.01, "largest_move_of_a_host_atom_Å": 0.13, "the_cell's_moment_μB": 2, "moment_on_the_guest_μB": 1.65, "highest_filled_orbital": {"eV": -0.07, "percent_on_the_guest": 64}, "lowest_empty_orbital": {"eV": 1.39, "percent_on_the_guest": 62}}, "0": {"is_settled": false, "nearest_atoms_Å": {"As": [2.51, 2.51, 2.51, 2.51]}, "guest_off_its_site_Å": 0.07, "largest_move_of_a_host_atom_Å": 0.15, "the_cell's_moment_μB": 3, "moment_on_the_guest_μB": 2.18, "highest_filled_orbital": {"eV": 1.2, "percent_on_the_guest": 64}, "lowest_empty_orbital": {"eV": 1.67, "percent_on_the_guest": 62}}, "-1": {"is_settled": false, "nearest_atoms_Å": {"As": [2.53, 2.53, 2.53, 2.54]}, "guest_off_its_site_Å": 0.01, "largest_move_of_a_host_atom_Å": 0.11, "the_cell's_moment_μB": 4, "moment_on_the_guest_μB": 2.61, "highest_filled_orbital": {"eV": 1.51, "percent_on_the_guest": 64}, "lowest_empty_orbital": {"eV": 1.89, "percent_on_the_guest": 63}}}}, "HSE06": {"moments_and_shares": "Hirshfeld's and Voronoi's, in our DFT code", "nearest_atoms_of_the_replaced_atom_Å": {"As": [2.6, 2.6, 2.6, 2.6]}, "by_charge": {"+1": {"nearest_atoms_Å": {"As": [2.48, 2.48, 2.48, 2.48]}, "guest_off_its_site_Å": 0.02, "largest_move_of_a_host_atom_Å": 0.14, "the_cell's_moment_μB": 2, "moment_on_the_guest_μB": 1.6, "highest_filled_orbital": {"eV": -0.24, "percent_on_the_guest": 36}, "lowest_empty_orbital": {"eV": 1.71, "percent_on_the_guest": 37}}, "0": {"nearest_atoms_Å": {"As": [2.51, 2.51, 2.51, 2.51]}, "guest_off_its_site_Å": 0.07, "largest_move_of_a_host_atom_Å": 0.14, "the_cell's_moment_μB": 3, "moment_on_the_guest_μB": 2.19, "highest_filled_orbital": {"eV": 1.05, "percent_on_the_guest": 39}, "lowest_empty_orbital": {"eV": 2.0, "percent_on_the_guest": 36}}, "-1": {"nearest_atoms_Å": {"As": [2.53, 2.53, 2.53, 2.53]}, "guest_off_its_site_Å": 0.01, "largest_move_of_a_host_atom_Å": 0.11, "the_cell's_moment_μB": 4, "moment_on_the_guest_μB": 2.71, "highest_filled_orbital": {"eV": 1.38, "percent_on_the_guest": 40}, "lowest_empty_orbital": {"eV": 2.25, "percent_on_the_guest": 37}}}}, "DD-RSH-CAM": {"moments_and_shares": "Hirshfeld's and Voronoi's, in our DFT code", "nearest_atoms_of_the_replaced_atom_Å": {"As": [2.61, 2.61, 2.61, 2.61]}, "by_charge": {"+1": {"nearest_atoms_Å": {"As": [2.47, 2.47, 2.48, 2.48]}, "guest_off_its_site_Å": 0.02, "largest_move_of_a_host_atom_Å": 0.15, "the_cell's_moment_μB": 2, "moment_on_the_guest_μB": 1.65, "highest_filled_orbital": {"eV": -0.36, "percent_on_the_guest": 25}, "lowest_empty_orbital": {"eV": 1.83, "percent_on_the_guest": 35}}, "0": {"nearest_atoms_Å": {"As": [2.5, 2.51, 2.51, 2.51]}, "guest_off_its_site_Å": 0.09, "largest_move_of_a_host_atom_Å": 0.16, "the_cell's_moment_μB": 3, "moment_on_the_guest_μB": 2.24, "highest_filled_orbital": {"eV": 0.98, "percent_on_the_guest": 37}, "lowest_empty_orbital": {"eV": 2.12, "percent_on_the_guest": 35}}, "-1": {"nearest_atoms_Å": {"As": [2.53, 2.53, 2.53, 2.53]}, "guest_off_its_site_Å": 0.01, "largest_move_of_a_host_atom_Å": 0.12, "the_cell's_moment_μB": 4, "moment_on_the_guest_μB": 2.75, "highest_filled_orbital": {"eV": 1.34, "percent_on_the_guest": 39}, "lowest_empty_orbital": {"eV": 2.37, "percent_on_the_guest": 36}}}}}, "structure": {"host": {"relaxed_in": "r²SCAN", "relaxed_by": "our DFT code", "cell": {"a": 5.781}, "sites": [["In", "1a", 0, 0, 0], ["Al", "3c", 0, 0.5, 0.5], ["As", "4e", 0.2605, 0.2605, 0.2605]], "starting_structure": "an ordered model of a disordered alloy, made by putting other elements into a structure from the Materials Project or the Crystallography Open Database and relaxing it with the learned potential PET-OMat"}, "defect_in_r²SCAN": {"supercell_vectors_Å": [[-5.781, -5.781, 5.781], [-5.781, 5.781, 5.781], [-5.781, 0.0, -11.561]], "the_16_nearest_atoms_from_the_guest_by_charge_Å": {"+1": [["As", 1.44, 1.44, 1.43], ["As", -1.43, 1.44, -1.43], ["As", 1.44, -1.43, -1.44], ["As", -1.44, -1.43, 1.44], ["Al", 0.04, -2.88, 2.88], ["Al", -0.04, -2.88, -2.89], ["Al", -2.89, -2.88, -0.04], ["Al", 2.89, -2.88, 0.04], ["Al", -0.03, 2.89, 2.89], ["Al", -2.89, -0.03, -2.89], ["Al", 0.03, 2.89, -2.9], ["Al", 2.9, -0.03, 2.89], ["Al", -2.89, 2.89, 0.04], ["Al", -2.89, 0.04, 2.9], ["Al", 2.9, 2.89, -0.04], ["Al", 2.89, 0.04, -2.9]], "0, not settled": [["As", 1.53, -1.34, -1.48], ["As", -1.45, 1.49, -1.4], ["As", 1.46, 1.49, 1.4], ["As", -1.52, -1.34, 1.48], ["Al", 0.02, -2.78, 2.86], ["Al", -0.02, -2.78, -2.86], ["Al", -2.9, -2.8, 0.0], ["Al", 2.91, -2.79, 0.0], ["Al", -2.89, 0.07, -2.87], ["Al", 2.9, 0.07, 2.86], ["Al", 0.0, 2.93, 2.85], ["Al", 0.01, 2.93, -2.86], ["Al", -2.89, 2.95, 0.02], ["Al", -2.93, 0.1, 2.91], ["Al", 2.9, 2.95, -0.02], ["Al", 2.93, 0.1, -2.92]], "-1, not settled": [["As", -1.49, -1.4, 1.48], ["As", 1.47, -1.41, -1.5], ["As", -1.49, 1.4, -1.49], ["As", 1.48, 1.41, 1.5], ["Al", 2.86, 2.84, 0.0], ["Al", 2.86, -2.84, -0.02], ["Al", -0.01, -2.85, 2.86], ["Al", -0.01, 2.84, -2.87], ["Al", -2.87, 2.85, -0.01], ["Al", -0.01, 2.85, 2.87], ["Al", -2.88, -2.84, 0.01], ["Al", 0.0, -2.85, -2.88], ["Al", 2.9, 0.0, 2.9], ["Al", 2.9, 0.0, -2.91], ["Al", -2.91, 0.0, 2.9], ["Al", -2.91, 0.0, -2.91]]}}}, "notes": {"on all the methods": ["Charges from +3 to −3 were calculated, in a supercell of 48 atoms whose images lie 10.0 Å apart. There, at one mean-value k-point, away from Γ, VASP relaxed 71 defect structures with PBEsol, and then, with r²SCAN, the best at each charge that the defect held. A relaxation stops, often at its first step in the second functional, once it is predicted to gain under 4 meV more in the first or 8 meV in the second (16 after its first step), and that gain is counted. One that runs out of steps may have up to 50 meV left. The size correction (after Kumagai and Oba) uses a static permittivity of 11.2. Of the structures in PBEsol, 32 began from random distortions, at charges of +3, +2, +1, 0, −1 and −2. Where PBEsol left other forms near the best there, the lowest few were relaxed in r²SCAN too. Last, five in PBEsol began from the best structure of a nearby charge. That stage, with its finds carried to nearby charges, lowered the first supercell's own state by 0.34 eV at −2. Afterwards the best structure was relaxed again in r²SCAN with another net moment: 4 μB at −1 and 5 μB at −2. Such starting structures were picked by the spins that a hybrid or a second code had found in a first pass, by close d orbitals, or by the next charge's new spin. That gave a lower state, in the first supercell by 0.13 eV at −1 (from 0 to 4 μB) and 0.02 eV at −2 (from 3 to 5 μB).", "Only the nearest neighbours are listed, so longer bonds may be left out.", "Every value leaves out spin–orbit coupling, which in r²SCAN narrows the host's gap by 0.10 eV (5%). It is strong in the 5d shell of W, so any level or spin that involves that shell is less sure.", "The host was relaxed with its symmetry kept. On a coarser k-mesh that both codes took, VASP's gap with the supercell's PAW files differs from our DFT code's in HSE06 by +0.001 eV (+0.0%), and in DD-RSH-CAM by +0.015 eV (+0.7%).", "DD-RSH-CAM's share of exact exchange comes from the electronic permittivity in r²SCAN, and wasn't made self-consistent. Fitted to the screening in the random-phase approximation on r²SCAN's bands, its inverse range is 1.19 Å⁻¹.", "The search can still miss a lower structure. In 91 settled defects of a random sample, twelve further random starting structures at each charge that they held lowered the least energy at some Fermi level by over 0.1 eV in 11, in r²SCAN's first supercell. The median of those falls was 0.4 eV (17% of the gap), and the largest 1.9 eV. Counting unstable charges too, 27 of 424 states fell by over 0.1 eV. This record's values include no such further random structures.", "At a charge of −2, the stage with random starts replaced the search's earlier state, for a gain of under 0.5 eV. That earlier state didn't go on to any larger supercell or hybrid, where it could be the lower. ", "To scale any error here, 0.1 eV is 4.6% of this crystal's gap in HSE06. The tests and other runs of ours that the methods' notes cite mostly used earlier builds of the programs."], "on r²SCAN": ["Aligned by the mean electrostatic potential, HSE06's valence-band top lies 0.21 eV below r²SCAN's, and its conduction-band bottom 0.07 eV above r²SCAN's, whose gap is 1.87 eV with the supercell's settings. Unless it is said below, a deep level stays put while those edges move, so its depth changes by that edge's shift.", "With r²SCAN, VASP also relaxed the states that are stable or nearly so in a larger supercell, of 96 atoms whose images lie 14.2 Å apart, and corrected them likewise. That changed their energies by −0.08 eV at +2, −0.05 eV at +1, −0.06 eV at 0, −0.07 eV at −1 and −0.13 eV at −2. The results include those changes, while the structures and the relaxation that follows a capture are the first cell's. Any other charge takes the change of the nearest one that was repeated. Counting from the valence-band top, the first cell alone gave (+1/0) at 1.38 eV; (0/−1) at 1.92 eV.", "At a charge of +1, with two unpaired electrons and 87% of the atoms' spin on one W, it has 4 As at 2.49 Å, where In had 4 As at 2.61 Å. At a charge of 0, with three unpaired electrons and 86% of the atoms' spin on one W, it has 4 As at 2.51 Å, where In had 4 As at 2.61 Å. At a charge of −1, with four unpaired electrons and 86% of the atoms' spin on one W, it has 4 As at 2.53 Å, where In had 4 As at 2.61 Å.", "These energies put the crystal 11 meV per atom above its competing phases of other formulas, which is within the functional's error, so it is taken as level with them, which narrows the chemical potentials' range or fixes them.", "At a charge of 0 the defect can capture a hole from the valence-band top, which frees 1.38 eV. The atoms then move, by 2.0 amu^½ Å in mass-weighted distance, and give 0.18 eV to phonons, so the emission peaks at 1.20 eV. Of that relaxation, 0.05 eV is the correction for the cell's size, mostly for the ions' polarisation beyond it. The motion and its forces are only those within the cell. By the forces that set off that motion, the phonons' mean energy is 29 meV, and so the Huang–Rhys factor is 6.2. That makes the band 0.17 eV wide at half its height in the cold, and 0.24 eV at 300 K. The two states' parabolas cross 2.0 eV up, which is the classical barrier to capture without light. Any error in HSE06's gap passes into these energies. Stiff modes rule the phonons' mean energy, so the Huang–Rhys factor is a lower bound. This isn't the light of a transition within W's own d or f shells, which wasn't calculated. In our tests of an earlier version of this method in GaN, emission peaks were 0.15 to 0.9 eV too low, or 4 to 26% of its gap.", "Where W has a partly filled d or f shell, its levels are less sure, since r²SCAN misplaces such a shell. The spin isn't settled, since in the first supercell, with one unpaired electron the charge of 0 lies only about 0.06 eV higher than with three; and with no unpaired electrons the charge of −1 lies only about 0.13 eV higher than with four.", "The size correction reaches 1.5 eV in the first supercell, so the energy at a charge of −3 is less sure.", "The chemical potentials rest on energies at 0 K in r²SCAN, by our DFT code, of the elements, the host and any competing phases, each relaxed within its symmetry and searched for lower magnetic states in small cells. Those phases were picked from lists of known and predicted crystals by earlier calculations and learned potentials' estimates, so one may have been missed. Unmeasured cells that seem to be only the host with a little of the guest weren't counted."], "on HSE06": ["Our DFT code then relaxed the perfect cell and twelve of the defect's structures in HSE06, on the same lattice. The perfect cell's atoms moved by up to 0.01 Å, which gained 0.00 eV, and the defect's structures were given the same moves beforehand. The valence-band top and the gap of 2.15 eV are HSE06's by our DFT code for the crystal's own cell, whose atoms were relaxed likewise, but on a k-mesh and with its symmetry kept. That hardly changed the gap.", "At each structure's end our DFT code searched for a lower electronic state, with the net spin free. The atoms were held in that search, so it can miss a state that is lower only once they have moved. For the states that count it found none more than 0.03 eV lower.", "With r²SCAN, VASP also relaxed the states that are stable or nearly so in a larger supercell, of 96 atoms whose images lie 14.2 Å apart, and corrected them likewise. That changed their energies by −0.08 eV at +2, −0.05 eV at +1, −0.06 eV at 0, −0.07 eV at −1 and −0.13 eV at −2. HSE06 wasn't run in that cell, and its energies at those charges are given the same changes. Any other charge takes the change of the nearest one that was repeated.", "As the Fermi level rises through the gap, the defect's charge goes from +1 to 0, then −1. (+1/0) lies 1.25 eV above the valence-band top and 0.91 eV below the conduction-band bottom. (0/−1) lies 1.80 eV above the valence-band top and 0.35 eV below the conduction-band bottom.", "Counting from the valence-band top, the study from r²SCAN's energies, in the same gap, has (+1/0) at 1.38 eV; (0/−1) at 1.91 eV.", "At a charge of +1, with two unpaired electrons and 80% of the atoms' spin on one W, it has 4 As at 2.48 Å, where In had 4 As at 2.60 Å. At a charge of 0, with three unpaired electrons and 73% of the atoms' spin on one W, it has 4 As at 2.51 Å, where In had 4 As at 2.60 Å. At a charge of −1, with four unpaired electrons and 68% of the atoms' spin on one W, it has 4 As at 2.53 Å, where In had 4 As at 2.60 Å.", "The defect's own relaxation in HSE06 gained 0.01 eV at +3, 0.01 eV at +2, 0.00 eV at +1, 0.01 eV at 0, 0.01 eV at −1, 0.01 eV at −2 and 0.02 eV at −3.", "At a charge of 0 the defect can capture a hole from the valence-band top, which frees 1.25 eV. The atoms then move, by 2.2 amu^½ Å in mass-weighted distance, and give 0.18 eV to phonons, so the emission peaks at 1.06 eV. Of that relaxation, 0.05 eV is the correction for the cell's size, mostly for the ions' polarisation beyond it. The motion and its forces are only those within the cell. By the forces that set off that motion, the phonons' mean energy is 31 meV, and so the Huang–Rhys factor is 5.8. That makes the band 0.18 eV wide at half its height in the cold, and 0.24 eV at 300 K. The two states' parabolas cross 1.5 eV up, which is the classical barrier to capture without light. Any error in HSE06's gap passes into these energies. Stiff modes rule the phonons' mean energy, so the Huang–Rhys factor is a lower bound. This isn't the light of a transition within W's own d or f shells, which wasn't calculated. This hybrid's light, as it's calculated here, wasn't checked against measurement.", "Where W has a partly filled d or f shell, its levels are less sure, since its starting structures and spins come from semilocal functionals, and a hybrid too can misplace such a shell."], "on DD-RSH-CAM": ["Our DFT code then relaxed the perfect cell and twelve of the defect's structures in DD-RSH-CAM, on the same lattice. The perfect cell's atoms hardly moved. The valence-band top and the gap of 2.26 eV are DD-RSH-CAM's by our DFT code for the crystal's own cell, whose atoms were relaxed likewise, but on a k-mesh and with its symmetry kept. That hardly changed the gap. DD-RSH-CAM's share of exact exchange falls from 100% at short range to 11% at long range, which is the inverse of the crystal's electronic permittivity, and is half way between at 0.4 Å.", "At each structure's end our DFT code searched for a lower electronic state, with the net spin free. The atoms were held in that search, so it can miss a state that is lower only once they have moved. For the states that count it found none more than 0.03 eV lower.", "With r²SCAN, VASP also relaxed the states that are stable or nearly so in a larger supercell, of 96 atoms whose images lie 14.2 Å apart, and corrected them likewise. That changed their energies by −0.08 eV at +2, −0.05 eV at +1, −0.06 eV at 0, −0.07 eV at −1 and −0.13 eV at −2. DD-RSH-CAM wasn't run in that cell, and its energies at those charges are given the same changes. Any other charge takes the change of the nearest one that was repeated.", "As the Fermi level rises through the gap, the defect's charge goes from +1 to 0, then −1. (+1/0) lies 1.27 eV above the valence-band top and 0.98 eV below the conduction-band bottom. (0/−1) lies 1.85 eV above the valence-band top and 0.41 eV below the conduction-band bottom.", "Counting from the valence-band top, the study from r²SCAN's energies, in HSE06's gap of 2.2 eV, has (+1/0) at 1.38 eV; (0/−1) at 1.91 eV. That puts (+1/0) 0.77 eV and (0/−1) 0.25 eV below HSE06's conduction-band bottom.", "At a charge of +1, with two unpaired electrons and 83% of the atoms' spin on one W, it has 4 As at 2.48 Å, where In had 4 As at 2.61 Å. At a charge of 0, with three unpaired electrons and 75% of the atoms' spin on one W, it has 4 As at 2.51 Å, where In had 4 As at 2.61 Å. At a charge of −1, with four unpaired electrons and 69% of the atoms' spin on one W, it has 4 As at 2.53 Å, where In had 4 As at 2.61 Å.", "The defect's own relaxation in DD-RSH-CAM gained 0.01 eV at +3, 0.00 eV at +2, 0.00 eV at +1, 0.01 eV at 0, 0.01 eV at −1, 0.01 eV at −2 and 0.02 eV at −3.", "At a charge of 0 the defect can capture a hole from the valence-band top, which frees 1.27 eV. The atoms then move, by 2.3 amu^½ Å in mass-weighted distance, and give 0.19 eV to phonons, so the emission peaks at 1.08 eV. Of that relaxation, 0.04 eV is the correction for the cell's size, mostly for the ions' polarisation beyond it. The motion and its forces are only those within the cell. By the forces that set off that motion, the phonons' mean energy is 31 meV, and so the Huang–Rhys factor is 6.1. That makes the band 0.18 eV wide at half its height in the cold, and 0.25 eV at 300 K. The two states' parabolas cross 1.6 eV up, which is the classical barrier to capture without light. Any error in DD-RSH-CAM's gap passes into these energies. Stiff modes rule the phonons' mean energy, so the Huang–Rhys factor is a lower bound. This isn't the light of a transition within W's own d or f shells, which wasn't calculated. This hybrid's light, as it's calculated here, wasn't checked against measurement.", "Where W has a partly filled d or f shell, its levels are less sure, since its starting structures and spins come from semilocal functionals, and a hybrid too can misplace such a shell."]}, "run_times": ["HSE06 single point, with a search for lower states, in our DFT code, 2 runs (48 atoms): 122 to 163 s each on 8 vCPUs (AMD EPYC).", "HSE06 relaxation, with a search for lower states, in our DFT code, 13 runs (48 atoms): 112 to 2,565 s each on 8 vCPUs (AMD EPYC, Intel Xeon).", "HSE06 band edges of the host in our DFT code (8 atoms): 9 s on 16 vCPUs (AMD EPYC).", "HSE06 relaxation of the host's own cell in our DFT code (8 atoms): 13 s on 8 vCPUs (AMD EPYC).", "HSE06 band edges of the host in our DFT code (8 atoms): 14 s on 8 vCPUs (AMD EPYC).", "DD-RSH-CAM single point, with a search for lower states, in our DFT code, 2 runs (48 atoms): 136 to 208 s each on 8 vCPUs (AMD EPYC).", "DD-RSH-CAM relaxation, with a search for lower states, in our DFT code, 13 runs (48 atoms): 70 to 2,258 s each on 8 vCPUs (AMD EPYC, Intel Xeon).", "DD-RSH-CAM band edges of the host in our DFT code (8 atoms): 12 s on 16 vCPUs (AMD EPYC).", "DD-RSH-CAM relaxation of the host's own cell in our DFT code (8 atoms): 19 s on 8 vCPUs (AMD EPYC).", "DD-RSH-CAM band edges of the host in our DFT code (8 atoms): 50 s on 8 vCPUs (Intel Xeon).", "HSE06 single point of a reference in our DFT code, 2 runs (1 atoms): 14 to 15 s each on 8 vCPUs (AMD EPYC).", "r²SCAN single point, with a search for lower states, in our DFT code, 4 runs (48 atoms): 37 to 137 s each on 8 vCPUs (AMD EPYC, Intel Xeon).", "r²SCAN single point of a reference in our DFT code, 2 runs (1 atoms): 3 to 4 s each on 8 vCPUs (AMD EPYC)."]}